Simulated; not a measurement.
{"pair": "As–Bi", "atomic_numbers": [33, 83], "series": ["Short-range repulsion between As and another atom", "Short-range repulsion between Bi and another atom"], "about": "The energy of two neutral atoms as they're pushed together, over that of the separate atoms in the same method. It sets how an ion scatters and slows in plasma etching, sputtering and implantation. Each value is that of the lowest electronic state found with the nuclei at rest. A real collision can be too fast to stay in that state, and can eject electrons, and in a solid the neighbours change the last few eV.", "method": "All-electron calculations in PySCF, spin-unrestricted, with scalar relativity (spin-free X2C), Gaussian nuclei, density fitting and no spin–orbit coupling. The basis is Dyall's uncontracted all-electron triple-zeta one, to which we added even-tempered diffuse functions, and d and f functions in its gaps. It has no counterpoise correction. Of the functionals, r²SCAN is the main one, and only ωB97M-V has a term for dispersion.", "search": "At each distance r²SCAN searched the spins and the numbers of filled σ, π, δ and φ orbitals, in the like double-zeta basis, with real orbitals and the symmetry C2v. It moved one electron at a time, tried the neighbouring distances' configurations and orbitals, and tried opposite spins on the two atoms. The other methods ranked up to twelve of its configurations within 2 eV of its lowest, in that basis. Its own lowest few and each of theirs were then run in the triple-zeta basis, where each method gives its lowest. They all start from r²SCAN's orbitals, so they can miss a state that it puts higher or lacks, as where Hartree–Fock would part the two spins further, or slide into another of the same symmetry. No solution's stability was tested, so one may be a saddle point, and too high. For each free atom, up to eight within 2 eV were run in every method. A d-block atom was also run from every high-spin filling of its s and d orbitals, and of their hybrids. Under about 100 eV, Hartree–Fock then made a like search of its own for the pair, and gives the lower of its two results. MP2 and CCSD(T) weren't run on that search's states.", "correlated_methods": "CCSD(T) is unrestricted MP2 in the triple-zeta basis, plus the difference between CCSD(T) and MP2 in the double-zeta one, without its highest empty orbitals. For the pair it's the lowest over the configurations that are lowest in r²SCAN, ωB97M-V or MP2. A run with an amplitude over 0.6 has broken down, and isn't counted, for the pair or for an atom. CCSD(T) also needs the same Hartree–Fock determinant in both bases. So under 100 eV it isn't given where a jump in the difference between their MP2 correlation energies suggests otherwise, as at about 0.2% of points. MP2 and CCSD(T) correlate the outer 30 of the 116 electrons, and are given only at distances where a gap still lies between those and the rest. In MP2 tests of four heavy pairs that freeze shallow shells, that raised the repulsion by up to 4% at 20 to 110 eV, and by up to 16% at a few eV.", "formulas": "ZBL, Kr–C and Molière aren't calculations of this pair. They're the general screened Coulomb formulas that simulators of sputtering and implantation use, with the last two on Firsov's screening length, as in SDTrimSP's manual (Mutzke et al., report IPP 2019-02).", "numerical_checks": "A sample of 89 pairs was searched again, about twice as widely. Atoms with open d shells are the hardest to search, and there is one such atom in 39 of those pairs, and two in 14. Of the sample's 1845 distances, the second search was over 0.05 eV lower at 5 (at worst by 0.08 eV, for Mg–La at 2.2 Å, or 4% of its energy of 2.11 eV), and the first at 4 (at worst by 0.12 eV, for Br–Zr at 2 Å, or 7.1% of its energy of -1.67 eV). At 24 test geometries of 12 pairs, a much finer grid, exact integrals on the same density, and dropping fewer nearly dependent functions each moved r²SCAN's repulsion by at most 0.004 eV, and at most 0.7%.", "lab_check": "This sort of pair hasn't been checked against measurements, which we have only for pairs of noble gases. Pairs of noble gases missed our check against 26 curves of 14 pairs, which were fitted to the scattering of fast beams between 1954 and 1974, and mostly come from one review (Leonas, Sov. Phys. Usp. 15, 266 (1973)). At the middles of those curves, from 0.4 to 78 eV, r²SCAN's closest approach is off by a mean 5.4% (the mark was 5%, the signed mean is +3.7% and the worst 13%), CCSD(T)'s by 5.4% and the ZBL formula's by 9.7%. In its changes between pairs, of a mean 0.61 Å, r²SCAN is off by 21% (the mark was a third), with the right sign in 219 of the 222 over 0.1 Å.", "doubts": ["All the methods lack spin–orbit coupling, which is strong in Bi. In rough tests of six pairs with W, Pt, Pb or Bi (smeared r²SCAN without spin, in the double-zeta basis), it raised the repulsion by 8 to 48% at 2 to 5 eV, and moved it by up to 5% near 35 eV, and by at most 0.6% over 200 eV. So the last few eV are probably too low, and the free atom's spin needn't be the real one's."], "free_atoms_in_r²SCAN": {"As": {"spin": 3, "highest_filled_level_eV": -6.31}, "Bi": {"spin": 3, "highest_filled_level_eV": -5.56}}, "energies_eV": [{"distance_Å": 0.35, "r²SCAN": 9426.4, "LDA": 9402.3, "PBE0": 9420.2, "ωB97M-V": 9425.0, "Hartree–Fock": 9439.2, "ZBL": 10214.3, "Kr–C": 9153.5, "Molière": 10455.5}, {"distance_Å": 0.4, "r²SCAN": 6519.2, "LDA": 6499.1, "PBE0": 6514.7, "ωB97M-V": 6518.8, "Hartree–Fock": 6532.0, "ZBL": 7028.1, "Kr–C": 6236.4, "Molière": 7451.9}, {"distance_Å": 0.45, "r²SCAN": 4607.9, "LDA": 4590.7, "PBE0": 4604.2, "ωB97M-V": 4608.1, "Hartree–Fock": 4619.3, "ZBL": 4972.9, "Kr–C": 4364.5, "Molière": 5422.9}, {"distance_Å": 0.5, "r²SCAN": 3287.7, "LDA": 3273.5, "PBE0": 3284.4, "ωB97M-V": 3287.5, "Hartree–Fock": 3295.0, "ZBL": 3599.3, "Kr–C": 3123.0, "Molière": 4007.2}, {"distance_Å": 0.6, "r²SCAN": 1764.5, "LDA": 1754.7, "PBE0": 1762.6, "ωB97M-V": 1764.7, "Hartree–Fock": 1769.6, "ZBL": 1987.3, "Kr–C": 1685.6, "Molière": 2260.5}, {"distance_Å": 0.7, "r²SCAN": 1023.9, "LDA": 1015.8, "PBE0": 1022.6, "ωB97M-V": 1023.9, "Hartree–Fock": 1030.2, "ZBL": 1156.7, "Kr–C": 959.4, "Molière": 1314.5}, {"distance_Å": 0.8, "r²SCAN": 620.2, "LDA": 613.4, "PBE0": 619.3, "ωB97M-V": 620.3, "Hartree–Fock": 626.4, "MP2": 621.8, "CCSD(T)": 622.6, "ZBL": 700.3, "Kr–C": 567.3, "Molière": 780.9}, {"distance_Å": 0.9, "r²SCAN": 381.2, "LDA": 375.6, "PBE0": 380.6, "ωB97M-V": 381.3, "Hartree–Fock": 386.8, "MP2": 381.5, "CCSD(T)": 382.4, "ZBL": 437.4, "Kr–C": 344.8, "Molière": 471.3}, {"distance_Å": 1.0, "r²SCAN": 237.3, "LDA": 232.7, "PBE0": 236.9, "ωB97M-V": 237.3, "Hartree–Fock": 242.0, "MP2": 237.0, "CCSD(T)": 237.8, "ZBL": 280.4, "Kr–C": 213.8, "Molière": 288.1}, {"distance_Å": 1.1, "r²SCAN": 150.3, "LDA": 146.5, "PBE0": 150.0, "ωB97M-V": 150.3, "Hartree–Fock": 154.4, "MP2": 149.7, "CCSD(T)": 150.5, "ZBL": 184.0, "Kr–C": 134.6, "Molière": 177.9}, {"distance_Å": 1.2, "r²SCAN": 96.75, "LDA": 93.46, "PBE0": 96.53, "ωB97M-V": 96.7, "Hartree–Fock": 100.5, "MP2": 96.12, "CCSD(T)": 96.78, "ZBL": 123.2, "Kr–C": 85.74, "Molière": 110.7}, {"distance_Å": 1.3, "r²SCAN": 62.82, "LDA": 59.89, "PBE0": 62.64, "ωB97M-V": 62.72, "Hartree–Fock": 66.39, "MP2": 62.21, "CCSD(T)": 62.81, "ZBL": 84.04, "Kr–C": 55.1, "Molière": 69.41}, {"distance_Å": 1.4, "r²SCAN": 40.68, "LDA": 38.04, "PBE0": 40.53, "ωB97M-V": 40.55, "Hartree–Fock": 44.12, "MP2": 40.14, "CCSD(T)": 40.69, "ZBL": 58.31, "Kr–C": 35.67, "Molière": 43.77}, {"distance_Å": 1.5, "r²SCAN": 25.9, "LDA": 23.49, "PBE0": 25.77, "ωB97M-V": 25.74, "Hartree–Fock": 29.23, "MP2": 25.44, "CCSD(T)": 25.93, "ZBL": 41.09, "Kr–C": 23.23, "Molière": 27.74}, {"distance_Å": 1.6, "r²SCAN": 15.89, "LDA": 13.67, "PBE0": 15.77, "ωB97M-V": 15.72, "Hartree–Fock": 19.11, "MP2": 15.51, "CCSD(T)": 15.94, "ZBL": 29.36, "Kr–C": 15.2, "Molière": 17.66}, {"distance_Å": 1.8, "r²SCAN": 4.465, "LDA": 2.545, "PBE0": 4.369, "ωB97M-V": 4.332, "Hartree–Fock": 7.54, "MP2": 4.218, "CCSD(T)": 4.532, "ZBL": 15.54, "Kr–C": 6.59, "Molière": 7.241}, {"distance_Å": 2.0, "r²SCAN": -0.587, "LDA": -2.316, "PBE0": -0.647, "ωB97M-V": -0.619, "Hartree–Fock": 2.474, "MP2": -0.746, "CCSD(T)": -0.519, "ZBL": 8.546, "Kr–C": 2.894, "Molière": 3.006}, {"distance_Å": 2.2, "r²SCAN": -2.468, "LDA": -4.097, "PBE0": -2.488, "ωB97M-V": -2.358, "Hartree–Fock": 0.427, "MP2": -2.617, "CCSD(T)": -2.43, "ZBL": 4.842, "Kr–C": 1.284, "Molière": 1.26}], "closest_approach": {"about": "The turning point of a head-on collision with that energy in the centre-of-mass frame, by interpolating each method's energies.", "values": [{"energy_eV": 1, "distance_Å": {"r²SCAN": 1.915, "LDA": 1.847, "PBE0": 1.911, "ωB97M-V": 1.911, "Hartree–Fock": 2.113, "MP2": 1.907, "CCSD(T)": 1.918, "ZBL": 2.794, "Kr–C": 2.262, "Molière": 2.254}, "formulas'_errors_in_%_of_r²SCAN's_distance": {"ZBL": 45.9, "Kr–C": 18.1, "Molière": 17.7}, "of_the_methods_but_Hartree–Fock": {"spread_in_%_of_r²SCAN's_distance": 3.7, "against_ZBL": "all stop the atoms closer together"}}, {"energy_eV": 3, "distance_Å": {"r²SCAN": 1.842, "LDA": 1.787, "PBE0": 1.84, "ωB97M-V": 1.839, "Hartree–Fock": 1.97, "MP2": 1.836, "CCSD(T)": 1.845, "ZBL": 2.375, "Kr–C": 1.991, "Molière": 2.0}, "formulas'_errors_in_%_of_r²SCAN's_distance": {"ZBL": 28.9, "Kr–C": 8.1, "Molière": 8.6}, "of_the_methods_but_Hartree–Fock": {"spread_in_%_of_r²SCAN's_distance": 3.1, "against_ZBL": "all stop the atoms closer together"}}, {"energy_eV": 10, "distance_Å": {"r²SCAN": 1.683, "LDA": 1.65, "PBE0": 1.681, "ωB97M-V": 1.68, "Hartree–Fock": 1.742, "MP2": 1.678, "CCSD(T)": 1.684, "ZBL": 1.946, "Kr–C": 1.7, "Molière": 1.727}, "formulas'_errors_in_%_of_r²SCAN's_distance": {"ZBL": 15.6, "Kr–C": 1.0, "Molière": 2.6}, "of_the_methods_but_Hartree–Fock": {"spread_in_%_of_r²SCAN's_distance": 2.0, "against_ZBL": "all stop the atoms closer together"}}, {"energy_eV": 30, "distance_Å": {"r²SCAN": 1.468, "LDA": 1.45, "PBE0": 1.467, "ωB97M-V": 1.467, "Hartree–Fock": 1.494, "MP2": 1.465, "CCSD(T)": 1.468, "ZBL": 1.593, "Kr–C": 1.44, "Molière": 1.483}, "formulas'_errors_in_%_of_r²SCAN's_distance": {"ZBL": 8.5, "Kr–C": -1.9, "Molière": 1.0}, "of_the_methods_but_Hartree–Fock": {"spread_in_%_of_r²SCAN's_distance": 1.2, "against_ZBL": "all stop the atoms closer together"}}, {"energy_eV": 100, "distance_Å": {"r²SCAN": 1.192, "LDA": 1.185, "PBE0": 1.192, "ωB97M-V": 1.192, "Hartree–Fock": 1.201, "MP2": 1.191, "CCSD(T)": 1.192, "ZBL": 1.254, "Kr–C": 1.166, "Molière": 1.222}, "formulas'_errors_in_%_of_r²SCAN's_distance": {"ZBL": 5.2, "Kr–C": -2.2, "Molière": 2.5}, "of_the_methods_but_Hartree–Fock": {"spread_in_%_of_r²SCAN's_distance": 0.6, "against_ZBL": "all stop the atoms closer together"}}, {"energy_eV": 300, "distance_Å": {"r²SCAN": 0.95, "LDA": 0.947, "PBE0": 0.95, "ωB97M-V": 0.95, "Hartree–Fock": 0.954, "MP2": 0.95, "CCSD(T)": 0.951, "ZBL": 0.984, "Kr–C": 0.929, "Molière": 0.992}, "formulas'_errors_in_%_of_r²SCAN's_distance": {"ZBL": 3.6, "Kr–C": -2.2, "Molière": 4.4}, "of_the_methods_but_Hartree–Fock": {"spread_in_%_of_r²SCAN's_distance": 0.4, "against_ZBL": "all stop the atoms closer together"}}, {"energy_eV": 1000, "distance_Å": {"r²SCAN": 0.705, "LDA": 0.703, "PBE0": 0.704, "ωB97M-V": 0.705, "Hartree–Fock": 0.706, "ZBL": 0.728, "Kr–C": 0.692, "Molière": 0.752}, "formulas'_errors_in_%_of_r²SCAN's_distance": {"ZBL": 3.4, "Kr–C": -1.7, "Molière": 6.7}, "of_the_methods_but_Hartree–Fock": {"spread_in_%_of_r²SCAN's_distance": 0.2, "against_ZBL": "all stop the atoms closer together"}}, {"energy_eV": 3000, "distance_Å": {"r²SCAN": 0.514, "LDA": 0.513, "PBE0": 0.514, "ωB97M-V": 0.514, "Hartree–Fock": 0.514, "ZBL": 0.53, "Kr–C": 0.506, "Molière": 0.55}, "formulas'_errors_in_%_of_r²SCAN's_distance": {"ZBL": 3.0, "Kr–C": -1.5, "Molière": 7.0}, "of_the_methods_but_Hartree–Fock": {"spread_in_%_of_r²SCAN's_distance": 0.1, "against_ZBL": "all stop the atoms closer together"}}]}, "momentum_transfer_cross_section": {"about": "The classical scattering integral of 1 − cos θ over the impact area, at that energy in the centre-of-mass frame, by our own quadrature. A calculated curve counts only where it's positive, so the pair's attraction is left out. The nuclear stopping is the energy that the moving atom loses to one at rest, integrated over the impact area, and so is that area times half its loss in a head-on collision. It's for the elements' mean masses, and leaves out electronic stopping.", "values": [{"energy_eV": 100, "area_Å²": {"r²SCAN": 5.14, "LDA": 5.07, "PBE0": 5.14, "ωB97M-V": 5.14, "Hartree–Fock": 5.22, "MP2": 5.13, "CCSD(T)": 5.14, "ZBL": 5.69, "Kr–C": 4.85, "Molière": 5.26}, "formulas'_errors_in_%_of_r²SCAN's_area": {"ZBL": 10.7, "Kr–C": -5.7, "Molière": 2.2}, "nuclear_stopping": {"As on Bi": {"energy_in_the_laboratory_eV": 136, "eV_Å²": {"r²SCAN": 271.0, "ZBL": 300.0}}, "Bi on As": {"energy_in_the_laboratory_eV": 379, "eV_Å²": {"r²SCAN": 757.0, "ZBL": 838.0}}}}, {"energy_eV": 300, "area_Å²": {"r²SCAN": 3.32, "LDA": 3.3, "PBE0": 3.32, "ωB97M-V": 3.32, "Hartree–Fock": 3.35, "MP2": 3.32, "CCSD(T)": 3.33, "ZBL": 3.57, "Kr–C": 3.16, "Molière": 3.55}, "formulas'_errors_in_%_of_r²SCAN's_area": {"ZBL": 7.5, "Kr–C": -4.9, "Molière": 6.9}, "nuclear_stopping": {"As on Bi": {"energy_in_the_laboratory_eV": 408, "eV_Å²": {"r²SCAN": 526.0, "ZBL": 566.0}}, "Bi on As": {"energy_in_the_laboratory_eV": 1137, "eV_Å²": {"r²SCAN": 1470.0, "ZBL": 1580.0}}}}, {"energy_eV": 1000, "area_Å²": {"r²SCAN": 1.9, "LDA": 1.89, "PBE0": 1.9, "ωB97M-V": 1.9, "Hartree–Fock": 1.91, "ZBL": 2.02, "Kr–C": 1.82, "Molière": 2.12}, "formulas'_errors_in_%_of_r²SCAN's_area": {"ZBL": 6.1, "Kr–C": -4.3, "Molière": 11.8}, "nuclear_stopping": {"As on Bi": {"energy_in_the_laboratory_eV": 1359, "eV_Å²": {"r²SCAN": 1000.0, "ZBL": 1060.0}}, "Bi on As": {"energy_in_the_laboratory_eV": 3789, "eV_Å²": {"r²SCAN": 2800.0, "ZBL": 2970.0}}}}, {"energy_eV": 3000, "area_Å²": {"r²SCAN": 1.04, "LDA": 1.04, "PBE0": 1.04, "ωB97M-V": 1.04, "Hartree–Fock": 1.04, "ZBL": 1.11, "Kr–C": 1.01, "Molière": 1.2}, "formulas'_errors_in_%_of_r²SCAN's_area": {"ZBL": 6.6, "Kr–C": -2.9, "Molière": 15.3}, "nuclear_stopping": {"As on Bi": {"energy_in_the_laboratory_eV": 4076, "eV_Å²": {"r²SCAN": 1640.0, "ZBL": 1750.0}}, "Bi on As": {"energy_in_the_laboratory_eV": 11368, "eV_Å²": {"r²SCAN": 4590.0, "ZBL": 4890.0}}}}]}, "electronic_states": {"about": "In r²SCAN. The screening is the energy as a share of the bare nuclei's repulsion. The spin is the excess of electrons with one spin over those with the other, or 2S. Where S² is well over S(S + 1), the determinant mixes several spin states, and its spin needn't be the true ground state's. Other methods' spins are given where their lowest configuration's differs. A dipole is positive if the second atom's end is. The next configuration's energy is over the lowest's, and is given only where one that was run lies within 1 eV. It has to differ in its numbers of σ, π, δ or φ electrons, or of doubly filled orbitals.", "values": [{"distance_Å": 0.35, "screening": 0.0837, "electrons": "40 σ, 48 π, 20 δ, 8 φ", "spin": 0, "S²": 0.0, "highest_filled_level_eV": -4.57, "dipole_D": -3.94, "next_configuration_eV": 0.67, "starts_tried": 18}, {"distance_Å": 0.4, "screening": 0.0661, "electrons": "41 σ, 48 π, 20 δ, 7 φ", "spin": 2, "S²": 2.0, "highest_filled_level_eV": -3.72, "dipole_D": -2.96, "starts_tried": 25}, {"distance_Å": 0.45, "screening": 0.0526, "electrons": "41 σ, 48 π, 21 δ, 6 φ", "spin": 4, "S²": 6.01, "highest_filled_level_eV": -2.73, "dipole_D": 0.32, "next_configuration_eV": 0.14, "starts_tried": 22}, {"distance_Å": 0.5, "screening": 0.0417, "electrons": "42 σ, 48 π, 22 δ, 4 φ", "spin": 2, "S²": 2.39, "highest_filled_level_eV": -3.41, "dipole_D": 3.93, "spin_in_other_methods": {"Hartree–Fock": 4}, "next_configuration_eV": 0.03, "starts_tried": 27}, {"distance_Å": 0.6, "screening": 0.0268, "electrons": "43 σ, 48 π, 21 δ, 4 φ", "spin": 2, "S²": 2.01, "highest_filled_level_eV": -3.22, "dipole_D": 2.21, "spin_in_other_methods": {"Hartree–Fock": 4}, "next_configuration_eV": 0.02, "starts_tried": 27}, {"distance_Å": 0.7, "screening": 0.0182, "electrons": "44 σ, 48 π, 20 δ, 4 φ", "spin": 0, "S²": 0.0, "highest_filled_level_eV": -2.35, "dipole_D": -1.85, "next_configuration_eV": 0.08, "starts_tried": 18}, {"distance_Å": 0.8, "screening": 0.0126, "electrons": "44 σ, 48 π, 20 δ, 4 φ", "spin": 0, "S²": 0.0, "highest_filled_level_eV": -2.45, "dipole_D": -1.37, "next_configuration_eV": 0.44, "starts_tried": 13}, {"distance_Å": 0.9, "screening": 0.0087, "electrons": "44 σ, 48 π, 20 δ, 4 φ", "spin": 0, "S²": 0.0, "highest_filled_level_eV": -2.69, "dipole_D": -0.73, "next_configuration_eV": 0.86, "starts_tried": 12}, {"distance_Å": 1.0, "screening": 0.00602, "electrons": "44 σ, 48 π, 20 δ, 4 φ", "spin": 0, "S²": 0.0, "highest_filled_level_eV": -3.02, "dipole_D": -0.26, "starts_tried": 8}, {"distance_Å": 1.1, "screening": 0.00419, "electrons": "44 σ, 48 π, 20 δ, 4 φ", "spin": 0, "S²": 0.0, "highest_filled_level_eV": -3.41, "dipole_D": 0.04, "starts_tried": 8}, {"distance_Å": 1.2, "screening": 0.00294, "electrons": "44 σ, 48 π, 20 δ, 4 φ", "spin": 0, "S²": 0.0, "highest_filled_level_eV": -3.8, "dipole_D": 0.2, "starts_tried": 12}, {"distance_Å": 1.3, "screening": 0.00207, "electrons": "44 σ, 48 π, 20 δ, 4 φ", "spin": 0, "S²": 0.0, "highest_filled_level_eV": -4.18, "dipole_D": 0.29, "starts_tried": 10}, {"distance_Å": 1.4, "screening": 0.00144, "electrons": "44 σ, 48 π, 20 δ, 4 φ", "spin": 0, "S²": 0.0, "highest_filled_level_eV": -4.54, "dipole_D": 0.36, "starts_tried": 10}, {"distance_Å": 1.5, "screening": 0.000985, "electrons": "44 σ, 48 π, 20 δ, 4 φ", "spin": 0, "S²": 0.0, "highest_filled_level_eV": -4.89, "dipole_D": 0.46, "starts_tried": 10}, {"distance_Å": 1.6, "screening": 0.000645, "electrons": "44 σ, 48 π, 20 δ, 4 φ", "spin": 0, "S²": 0.0, "highest_filled_level_eV": -5.21, "dipole_D": 0.59, "starts_tried": 10}, {"distance_Å": 1.8, "screening": 0.000204, "electrons": "44 σ, 48 π, 20 δ, 4 φ", "spin": 0, "S²": 0.0, "highest_filled_level_eV": -5.76, "dipole_D": 0.9, "starts_tried": 10}, {"distance_Å": 2.0, "screening": -2.98e-05, "electrons": "44 σ, 48 π, 20 δ, 4 φ", "spin": 0, "S²": 0.0, "highest_filled_level_eV": -6.15, "dipole_D": 1.19, "starts_tried": 10}, {"distance_Å": 2.2, "screening": -0.000138, "electrons": "44 σ, 48 π, 20 δ, 4 φ", "spin": 0, "S²": 0.0, "highest_filled_level_eV": -6.39, "dipole_D": 1.42, "starts_tried": 16}]}, "convergence_with_the_basis": [{"distance_Å": 0.5, "r²SCAN_eV": {"double_zeta": 3322.6, "triple_zeta": 3287.7, "quadruple_zeta": 3283.5}, "triple_over_quadruple_in_%": 0.1}, {"distance_Å": 1.0, "r²SCAN_eV": {"double_zeta": 239.7, "triple_zeta": 237.3, "quadruple_zeta": 236.4}, "triple_over_quadruple_in_%": 0.4}, {"distance_Å": 1.5, "r²SCAN_eV": {"double_zeta": 26.12, "triple_zeta": 25.9, "quadruple_zeta": 25.78}, "triple_over_quadruple_in_%": 0.5}, {"distance_Å": 1.8, "r²SCAN_eV": {"double_zeta": 4.519, "triple_zeta": 4.465, "quadruple_zeta": 4.419}, "triple_over_quadruple_in_%": 1.0}], "against_VASP": {"about": "How close VASP's PAW files can come. These are other runs than those above: r²SCAN without spin and with Fermi smearing of 0.3 eV, for the pair and its atoms, so that both codes treat spin and occupations alike. The values are free energies. VASP had its PBE-made files, a cubic box of 11 Å and the stated cutoff. Its error is against PySCF with all electrons, and includes those of its frozen cores, its overlapping spheres, its cutoff and its box, and that of PySCF's basis. The box's reached 3.5% in tests with Cs, at 3 eV. VASP's error is given as a percentage only where the all-electron repulsion is over 3 eV. A null is a run that didn't converge or finish, as VASP's may not where its spheres overlap far.", "values": [{"distance_Å": 1.1, "all_electrons_eV": 148.5, "VASP_eV": {"As and Bi at 400 eV": 104.1, "As_d and Bi_d at 400 eV": 126.9, "As_sv_GW and Bi_sv_GW at 900 eV": 147.0}, "error_in_%": {"As and Bi at 400 eV": -29.9, "As_d and Bi_d at 400 eV": -14.6, "As_sv_GW and Bi_sv_GW at 900 eV": -1.0}}, {"distance_Å": 1.2, "all_electrons_eV": 94.95, "VASP_eV": {"As and Bi at 400 eV": 77.81, "As_d and Bi_d at 400 eV": 85.14, "As_sv_GW and Bi_sv_GW at 900 eV": 93.06}, "error_in_%": {"As and Bi at 400 eV": -18.1, "As_d and Bi_d at 400 eV": -10.3, "As_sv_GW and Bi_sv_GW at 900 eV": -2.0}}, {"distance_Å": 1.3, "all_electrons_eV": 61.02, "VASP_eV": {"As and Bi at 400 eV": 56.41, "As_d and Bi_d at 400 eV": 57.66, "As_sv_GW and Bi_sv_GW at 900 eV": 60.57}, "error_in_%": {"As and Bi at 400 eV": -7.5, "As_d and Bi_d at 400 eV": -5.5, "As_sv_GW and Bi_sv_GW at 900 eV": -0.7}}, {"distance_Å": 1.4, "all_electrons_eV": 38.89, "VASP_eV": {"As and Bi at 400 eV": 39.17, "As_d and Bi_d at 400 eV": 38.4, "As_sv_GW and Bi_sv_GW at 900 eV": 39.22}, "error_in_%": {"As and Bi at 400 eV": 0.7, "As_d and Bi_d at 400 eV": -1.2, "As_sv_GW and Bi_sv_GW at 900 eV": 0.9}}, {"distance_Å": 1.5, "all_electrons_eV": 24.11, "VASP_eV": {"As and Bi at 400 eV": 25.62, "As_d and Bi_d at 400 eV": 24.58, "As_sv_GW and Bi_sv_GW at 900 eV": 24.47}, "error_in_%": {"As and Bi at 400 eV": 6.3, "As_d and Bi_d at 400 eV": 2.0, "As_sv_GW and Bi_sv_GW at 900 eV": 1.5}}, {"distance_Å": 1.6, "all_electrons_eV": 14.1, "VASP_eV": {"As and Bi at 400 eV": 15.41, "As_d and Bi_d at 400 eV": 14.72, "As_sv_GW and Bi_sv_GW at 900 eV": 14.3}, "error_in_%": {"As and Bi at 400 eV": 9.3, "As_d and Bi_d at 400 eV": 4.4, "As_sv_GW and Bi_sv_GW at 900 eV": 1.4}}, {"distance_Å": 1.8, "all_electrons_eV": 2.674, "VASP_eV": {"As and Bi at 400 eV": 3.1, "As_d and Bi_d at 400 eV": 2.969, "As_sv_GW and Bi_sv_GW at 900 eV": 2.742}}, {"distance_Å": 2.0, "all_electrons_eV": -2.378, "VASP_eV": {"As and Bi at 400 eV": -2.267, "As_d and Bi_d at 400 eV": -2.323, "As_sv_GW and Bi_sv_GW at 900 eV": -2.345}}, {"distance_Å": 2.2, "all_electrons_eV": -4.266, "VASP_eV": {"As and Bi at 400 eV": -4.223, "As_d and Bi_d at 400 eV": -4.252, "As_sv_GW and Bi_sv_GW at 900 eV": -4.25}}, {"distance_Å": 2.4, "all_electrons_eV": -4.603, "VASP_eV": {"As and Bi at 400 eV": -4.589, "As_d and Bi_d at 400 eV": -4.599, "As_sv_GW and Bi_sv_GW at 900 eV": -4.597}}]}, "run_times": ["a free atom's levels in PySCF, in r²SCAN and then Hartree–Fock, to choose its frozen core, 2 runs (1 atoms): 3 to 11 s each on 16 vCPUs (Intel Xeon).", "all-electron runs of a free atom in PySCF: a search of its configurations in r²SCAN, and then LDA, PBE0, ωB97M-V, Hartree–Fock, MP2 and CCSD(T), 2 runs (1 atoms): 27 to 89 s each on 16 vCPUs (AMD EPYC, Intel Xeon).", "all-electron runs of the pair at each distance in PySCF: a search of its configurations in r²SCAN, and then LDA, PBE0, ωB97M-V, Hartree–Fock, MP2 and CCSD(T) (2 atoms): 4,838 s on 32 vCPUs (AMD EPYC).", "a search of the pair's configurations, in all-electron Hartree–Fock in PySCF (2 atoms): 719 s on 32 vCPUs (AMD EPYC).", "all-electron r²SCAN single points without spin in PySCF, of the pair and its atoms (2 atoms): 180 s on 16 vCPUs (AMD EPYC)."]}